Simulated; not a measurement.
{"formula": "Tl2Nb3Br9", "space_group": "C2/m", "property": "band gap", "method": {"name": "HSE06, without phonons or spin–orbit coupling, but for the values that name the coupling", "program": "dft", "known_error": "We have no test on such crystals, and in our tests on other compounds of early transition metals HSE06 was usually wider than the measured gap, mostly an edge of absorption, by 0.4 to 1.0 eV."}, "notes": ["HSE06's band edges were sought on its k-mesh, at points where the ground state's bands lie at or near their edges, and where its own levels pointed to a narrower gap. So a place that symmetry doesn't fix is usually taken from those bands, and is only rough.", "The change that spin–orbit coupling makes to the gap is from HSE06 made self-consistent with it.", "In our tests on five halides of Tl or Pb, HSE06's gap with the coupling was 0.4 to 1.0 eV narrower than the measured one.", "Coordinates of k are in the reciprocal axes of the conventional cell."], "structure": {"cell": {"a": 11.175, "b": 16.192, "c": 10, "beta": 117.56}, "sites": [["Tl", "8j", 0.097, 0.1541, 0.3353], ["Nb", "4i", 0.3978, 0, 0.1311], ["Nb", "8j", 0.1304, 0.4092, 0.1392], ["Br", "4g", 0, 0.2767, 0], ["Br", "4i", 0.1752, 0, 0.6578], ["Br", "4i", 0.258, 0, 0.3016], ["Br", "8j", 0.0356, 0.3881, 0.3299], ["Br", "8j", 0.1936, 0.2161, 0.6736], ["Br", "8j", 0.2167, 0.1126, 0.9906]], "relaxed_in": "r²SCAN+rVV10", "starting_structure": "a measured one from the Crystallography Open Database"}, "values": {"band_gap_eV": 1.41, "gap_type": "indirect, but nearly direct", "valence_top_at": "Γ", "conduction_bottom_at": "near k = (0.17, 1, 0.19)", "least_direct_gap_eV": 1.43, "least_direct_gap_at": "Γ", "band_gap_with_spin_orbit_eV": 1.39, "least_direct_gap_with_spin_orbit_eV": 1.42}, "ground_state": {"method": "r²SCAN+rVV10", "program": "dft", "energy_above_hull_meV_per_atom": 0, "band_gap_eV": 1.08, "band_gap_with_spin_orbit_eV": 1.07, "magnetic_order": "none"}, "run_times": {"this_property": ["HSE06 single point with band energies, 2 runs (28 atoms): 23 s (6 k-points, bands at 1 k-point) and 38 s (8 k-points, bands at 5 k-points) on 32 vCPUs (AMD EPYC).", "HSE06+SOC single point with band energies (28 atoms, 6 k-points, bands at 1 k-point): 2.7 min on 32 vCPUs (AMD EPYC).", "Together these used 2.0 vCPU-hours."]}}